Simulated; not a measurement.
{"formula": "Sr2Pd4Sb3As", "space_group": "P-4m2", "property": "orbital make-up of the electronic states", "method": {"name": "r²SCAN, with Löwdin's projections of the states", "program": "our DFT code", "known_error": "In our tests on 61 crystals, our DFT code and VASP agreed within 0.05 eV on a centre and 1 point on a share nine times in ten, but another choice of orbitals often changes a share by 10 to 60% of itself, and typically moves a centre by 0.1 eV, or by 0.3 for an early metal's d and 0.7 for a metal's p."}, "notes": ["Our DFT code projects the states on free atoms' orbitals, made orthogonal by Löwdin's method, and our own script averages over energy, so counts and shares are approximate.", "A shell's centre is the mean energy of the middle 80% of its filled states, over all its element's atoms, and its marks are the means around their 10% and 90% points. Its count includes its share of the bonds, so a formally empty shell has one too.", "Energies are from the Fermi level, and states are counted down to −12 eV, or −17 for Sb 5s, Sb 5p, As 4s and As 4p. A shell may have gaps between its marks, so its centre is a mean and needn't be a level. Weight in a distant band can pull a mark far out, and the centre too.", "Densities of states are of both spins, and are converged to about 5%, except beside narrow peaks and in dips. Those at the Fermi level are averaged over about 0.1 eV, so beside a steep edge they take in its tail.", "The rest of the states lies in shells that aren't named, such as most elements' outer s, or in no orbital, as between the atoms. Most metals' empty p shells aren't projected on, so their neighbours' counts and shares take in part of that weight.", "The empty d shell of Sr is projected on for the shares, and not for the counts.", "The d shell of Sr is wide enough to take in part of the neighbours' states, so its weight at the Fermi level can be too high.", "These states are calculated without spin–orbit coupling, which would split Sb 5p."], "structure": {"cell": {"a": 4.637, "c": 10.539}, "sites": [["Sr", "2g", 0, 0.5, 0.2516], ["Pd", "1a", 0, 0, 0], ["Pd", "1b", 0.5, 0.5, 0], ["Pd", "2g", 0, 0.5, 0.6191], ["Sb", "1c", 0.5, 0.5, 0.5], ["Sb", "2g", 0, 0.5, 0.8698], ["As", "1d", 0, 0, 0.5]], "relaxed_in": "r²SCAN", "starting_structure": "a calculated one from the Alexandria database"}, "values": {"filled_shells": {"Pd 4d": {"electrons_per_atom": 9.4, "centre_eV": -3.28, "lower_mark_eV": -4.8, "upper_mark_eV": -1.6}, "Sb 5s": {"electrons_per_atom": 1.7, "centre_eV": -9.71, "lower_mark_eV": -10.6, "upper_mark_eV": -4.1}, "Sb 5p": {"electrons_per_atom": 3.7, "centre_eV": -3.21, "lower_mark_eV": -5.3, "upper_mark_eV": -0.5}, "As 4s": {"electrons_per_atom": 1.8, "centre_eV": -10.87, "lower_mark_eV": -12.2, "upper_mark_eV": -3.7}, "As 4p": {"electrons_per_atom": 3.7, "centre_eV": -3.36, "lower_mark_eV": -5.9, "upper_mark_eV": -0.7}}, "states_at_the_fermi_level_per_eV_per_atom": 0.43, "mean_states_per_eV_per_atom_in_ranges_from_the_fermi_level": {"−1.5 to 0 eV": 0.57, "−0.3 to 0 eV": 0.5, "0 to 0.3 eV": 0.37, "0 to 1.5 eV": 0.35}, "shares_at_the_fermi_level_percent": {"Sb 5p": 35, "Pd 4d": 28, "Sr 4d": 16, "As 4p": 11, "Sb 5s": 3, "As 4s": 1, "the rest": 6}, "states_at_the_fermi_level_per_eV_per_atom_of_its_element": {"Sr 4d": 0.34, "Pd 4d": 0.29, "Sb 5s": 0.043, "Sb 5p": 0.5, "As 4s": 0.05, "As 4p": 0.46}}, "ground_state": {"method": "r²SCAN", "program": "our DFT code", "energy_above_hull_meV_per_atom": 12, "magnetic_order": "none"}, "notes_on_the_results": {"notes": ["Within 1.5 eV of the Fermi level the density of states, per eV and atom and averaged over about 0.1 eV, is highest (0.76) at −1.05 eV. Within 1.5 eV of the Fermi level it is lowest (0.25) at the upper end of that range."]}, "run_times": {"this_property": ["Our DFT code, r²SCAN single point with density of states, 2 runs (10 atoms, 256 k-points, 1,372-point k-mesh for the density of states): 40 to 44 s each on 16 vCPUs (AMD EPYC).", "Of these, the runs added for the analysis of the shells (methods run: r²SCAN) used 11 vCPU-minutes.", "Of these, the runs added for the analysis of the Fermi level (methods run: r²SCAN) used 12 vCPU-minutes.", "A calculation may also rest on runs that weren't added for it."]}}